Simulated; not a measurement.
{"formula": "LaZrAu2Ga2", "space_group": "P-6m2", "property": "relaxed structure and formation energy", "method": {"name": "r²SCAN", "program": "our DFT code", "known_error": "On alloys and other crystals with few anions or none in our tests, it missed measured formation enthalpies by 0.05 eV per atom and volumes by 1.5% on average. Its competing phases and elements may have used any of our builds. Put on one zero, their energies agreed within 0.13 meV per atom in nine of ten, but about one magnetic run in fifty ended in another state."}, "notes": ["A learned potential took the relaxation's first steps, and DFT finished it. No distortion of lower symmetry was looked for, except any that an order of spins or orbitals brings, so the crystal may be unstable against one.", "The values with spin–orbit coupling rest on a further run, with no atom moved and the spins started along c. All the others leave it out. In our tests on six compounds, our DFT code and VASP differed by 0.01 eV per atom on average in the coupling's effect on the formation energy.", "The hull is built from a list of measured and predicted phases of these elements, in the same method. Most of those were relaxed by a learned potential and then loosely by DFT, which in a few left the potential's cell as it was.", "In our tests the cohesive energies of 22 transition metals missed by 0.4 eV per atom on average, and a compound carries its elements' errors in proportion.", "The states at the Fermi level are averaged over about 0.1 eV.", "Our list of phases has no other structure of this formula, so none was compared."], "caution": "Some of these results are doubtful; see the notes after them.", "structure": {"cell": {"a": 4.474, "c": 7.298}, "sites": [["La", "1a", 0, 0, 0], ["Zr", "1b", 0, 0, 0.5], ["Au", "2h", "1/3", "2/3", 0.2898], ["Ga", "2i", "2/3", "1/3", 0.3023]], "relaxed_in": "r²SCAN", "before_relaxation": {"source": "a calculated one from the Open Quantum Materials Database", "space_group": "P-6m2", "cell": {"a": 4.523, "c": 7.212}, "sites": [["La", "1a", 0, 0, 0], ["Zr", "1b", 0, 0, 0.5], ["Au", "2h", "1/3", "2/3", 0.2816], ["Ga", "2i", "2/3", "1/3", 0.3018]]}}, "values": {"formation_energy_eV_per_atom": -0.785, "energy_above_hull_meV_per_atom": 8, "cohesive_energy_eV_per_atom": 4.48, "band_gap_eV": 0.0, "states_at_fermi_level_per_eV_per_atom": 0.6, "unenhanced_sommerfeld_coefficient_mJ_per_K2_per_mol_of_atoms": 1.41, "density_g_per_cm3": 10.02, "volume_Å3_per_atom": 21.09, "magnetic_order": "ferromagnetic", "kind_of_order_is_decided_in_this_method": true, "net_moment_μB_per_formula_unit": 0.63, "formation_energy_with_spin_orbit_eV_per_atom": -0.814, "band_gap_with_spin_orbit_eV": 0.0, "states_at_fermi_level_with_spin_orbit_per_eV_per_atom": 0.6, "dimensions_of_bonding": 3, "is_polar": false, "nearest_neighbours_Å": {"Au–Ga": 2.58, "Zr–Ga": 2.96, "La–Au": 3.34}, "neighbours": {"La": "6 Au at 3.34 Å, 6 Ga at 3.40 Å and 2 Zr at 3.65 Å", "Zr": "6 Ga at 2.96 Å, 6 Au at 3.00 Å and 2 La at 3.65 Å", "Au": "3 Ga at 2.58 Å, 3 Zr at 3.00 Å, 1 Au at 3.07 Å and 3 La at 3.34 Å", "Ga": "3 Au at 2.58 Å, 1 Ga at 2.89 Å, 3 Zr at 2.96 Å and 3 La at 3.40 Å"}, "lowest_mixture_of_other_formulas": [{"formula": "LaAuGa", "space_group": "Imm2", "share_of_atoms": 0.5, "formation_energy_eV_per_atom": -0.905, "structure_is_from": "Alexandria"}, {"formula": "ZrAuGa", "space_group": "P-6m2", "share_of_atoms": 0.5, "formation_energy_eV_per_atom": -0.68, "structure_is_from": "the Materials Project"}], "energy_above_that_mixture_meV_per_atom": 8}, "notes_on_the_results": {"notes": ["The formation energy is relative to double hcp La, ω-Zr (lower in r²SCAN than its usual form), fcc Au and α-Ga.", "DFT often gives a metal weak moments that the real one lacks, so this one's may not be real."]}, "run_times": {"relaxation_and_ground_state": ["The learned potential PET-MAD, first guess at the structure, which DFT may not use (6 atoms): 15 s on 4 vCPUs (AMD EPYC).", "Our DFT code, r²SCAN single point, 9 runs: from 10 s (6 atoms, 320 k-points, light settings) to 75 s (12 atoms, 160 k-points, spin-polarised, light settings) on 4 vCPUs, summing to 4.1 min.", "Our DFT code, r²SCAN single point, 2 runs (spin-polarised, light settings): 50 s (24 atoms, 80 k-points) and 51 s (12 atoms, 256 k-points) on 16 vCPUs (AMD EPYC).", "Our DFT code, r²SCAN relaxation, 6 runs (spin-polarised): from 15 s (6 atoms, 847 k-points, 4 steps) to 3.6 min (24 atoms, 252 k-points, 4 steps) on 16 vCPUs (AMD EPYC), summing to 6.8 min.", "Our DFT code, r²SCAN single point with band energies (6 atoms, 1,008 k-points, bands at 155 k-points, spin-polarised): 12 s on 16 vCPUs (AMD EPYC).", "Our DFT code, r²SCAN single point with density of states (6 atoms, 196 k-points, 1,568-point k-mesh for the density of states, spin-polarised): 27 s on 4 vCPUs (AMD EPYC).", "Our DFT code, r²SCAN+SOC single point with density of states (6 atoms, 196 k-points, 1,568-point k-mesh for the density of states): 27 s on 16 vCPUs (AMD EPYC).", "Together these used 2.8 vCPU-hours."]}}